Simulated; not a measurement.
{"series": "The ions of NiH₂₋ₙ(dmap)ₙ, in the gas", "what_changes": "the number of H ligands that dmap replaces, n", "about": "These values are gathered from the members' own records, and the series may have further members that aren't given here. A pair of members is compared in the methods that have both. The methods disagree on it if two put it in opposite orders, each by more than any stated margin, and it's otherwise too close to tell if one is within that margin. Signs are counted likewise. A percentage is null where the mean size is within the margin. Agreement between methods doesn't show that they're right.", "quantities": [{"quantity": "the vertical ionisation energy, in eV", "methods_and_checks": ["Single points in PySCF, in a triple-zeta basis with diffuse functions (quadruple zeta for CCSD(T)), on ωB97X-D3(BJ) structures, with a shared spin–orbit shift and, unless the value is vertical, zero-point energy. A member may never have been made. The check that follows covers only the members that are marked as within it. On 24 measured vertical ionisation energies of transition metals' compounds (d⁰ and d¹⁰ halides and oxides, metallocenes and two carbonyls), ωB97M-V is off by a mean of 0.22 eV (2.3%), which passes the limit of 5% that was set beforehand, as do its trends."], "members": [{"member": "NiH2", "note": "The methods disagree on the spin of NiH2: the singlet is lower in B2GP-PLYP-D3(BJ), by up to 0.54 eV. The relaxed NiH2 is taken as the triplet in every method. In ωB97M-V, NiH2⁺ at the neutral's structure is a mixture of spins (⟨S²⟩ is 1.18, against 0.75 for a pure doublet), and no energy is corrected for that.", "ωB97M-V": 9.94, "PBE0-D3(BJ)": 9.8, "r²SCAN-D4": 9.8, "B2GP-PLYP-D3(BJ)": 9.84, "CCSD(T)": 9.74}, {"member": "NiH(dmap)", "note": "In ωB97M-V, NiH(dmap)⁺ at the neutral's structure is a mixture of spins (⟨S²⟩ is 1.02, against 0.75 for a pure doublet), and no energy is corrected for that.", "ωB97M-V": 8.52, "PBE0-D3(BJ)": 8.26, "r²SCAN-D4": 7.82, "B2GP-PLYP-D3(BJ)": 8.73}, {"member": "Ni(dmap)2", "note": "In the reference determinant of B2GP-PLYP-D3(BJ), Ni(dmap)2⁺ at the neutral's structure is a mixture of spins (⟨S²⟩ is 1.03, against 0.75 for a pure doublet), which makes B2GP-PLYP-D3(BJ) less sure.", "ωB97M-V": 6.66, "PBE0-D3(BJ)": 6.3, "r²SCAN-D4": 5.86, "B2GP-PLYP-D3(BJ)": 6.62}], "agreement": {"margin": 0.05, "all methods": {"on_each_member's_sign": {"agree": 3, "disagree": 0}, "on_each_pair's_order": {"agree": 3, "disagree": 0}}, "PBE0-D3(BJ) against ωB97M-V": {"on_each_member's_sign": {"agree": 3, "disagree": 0}, "on_each_pair's_order": {"agree": 3, "disagree": 0}, "mean_difference": -0.253, "mean_absolute_difference_as_percent_of_the_mean_size": 3.0, "mean_absolute_difference_in_changes_between_members_as_percent_of_their_mean_size": 6.7}, "r²SCAN-D4 against ωB97M-V": {"on_each_member's_sign": {"agree": 3, "disagree": 0}, "on_each_pair's_order": {"agree": 3, "disagree": 0}, "mean_difference": -0.547, "mean_absolute_difference_as_percent_of_the_mean_size": 6.5, "mean_absolute_difference_in_changes_between_members_as_percent_of_their_mean_size": 20.1}, "B2GP-PLYP-D3(BJ) against ωB97M-V": {"on_each_member's_sign": {"agree": 3, "disagree": 0}, "on_each_pair's_order": {"agree": 3, "disagree": 0}, "mean_difference": 0.0233, "mean_absolute_difference_as_percent_of_the_mean_size": 1.4, "mean_absolute_difference_in_changes_between_members_as_percent_of_their_mean_size": 9.5}}}, {"quantity": "the adiabatic ionisation energy, in eV", "methods_and_checks": ["Single points in PySCF, in a triple-zeta basis with diffuse functions (quadruple zeta for CCSD(T)), on ωB97X-D3(BJ) structures, with a shared spin–orbit shift and, unless the value is vertical, zero-point energy. A member may never have been made. Each ion has the lowest form that any start reached. Other isomers weren't searched for, and may lie lower. The check that follows covers only the members that are marked as within it. On 23 measured adiabatic ionisation energies of transition metals' compounds (small oxides, carbonyls, Cp compounds and three monofluorides), ωB97M-V is off by a mean of 0.22 eV (2.9%), which passes the limit of 5% that was set beforehand, as do its trends."], "members": [{"member": "NiH2", "note": "NiH2⁺ has 1 new H–H contact at a bonding distance (0.78 Å). So this value isn't comparable with an intact ion's. The methods disagree on the spin of NiH2: the singlet is lower in B2GP-PLYP-D3(BJ), by up to 0.54 eV. The relaxed NiH2 is taken as the triplet in every method.", "ωB97M-V": 7.26, "PBE0-D3(BJ)": 7.37, "r²SCAN-D4": 7.93, "B2GP-PLYP-D3(BJ)": 6.69, "CCSD(T)": 7.19}, {"member": "NiH(dmap)", "note": "In ωB97M-V the form found of NiH(dmap)⁺ lies 0.10 eV above NiH and dmap⁺ (rearranged), so it's at best metastable, and a loose complex of those would be lower. In the reference determinant of B2GP-PLYP-D3(BJ), NiH(dmap)⁺ is a mixture of spins (⟨S²⟩ is 1.24, against 0.75 for a pure doublet), which makes B2GP-PLYP-D3(BJ) less sure.", "ωB97M-V": 8.01, "PBE0-D3(BJ)": 7.85, "r²SCAN-D4": 7.42, "B2GP-PLYP-D3(BJ)": 8.21}, {"member": "Ni(dmap)2", "ωB97M-V": 6.4, "PBE0-D3(BJ)": 6.07, "r²SCAN-D4": 5.67, "B2GP-PLYP-D3(BJ)": 6.24}], "agreement": {"margin": 0.05, "all methods": {"on_each_member's_sign": {"agree": 3, "disagree": 0}, "on_each_pair's_order": {"agree": 2, "disagree": 1}}, "PBE0-D3(BJ) against ωB97M-V": {"on_each_member's_sign": {"agree": 3, "disagree": 0}, "on_each_pair's_order": {"agree": 3, "disagree": 0}, "mean_difference": -0.127, "mean_absolute_difference_as_percent_of_the_mean_size": 2.8, "mean_absolute_difference_in_changes_between_members_as_percent_of_their_mean_size": 27.3}, "r²SCAN-D4 against ωB97M-V": {"on_each_member's_sign": {"agree": 3, "disagree": 0}, "on_each_pair's_order": {"agree": 2, "disagree": 1}, "mean_difference": -0.217, "mean_absolute_difference_as_percent_of_the_mean_size": 9.2, "mean_absolute_difference_in_changes_between_members_as_percent_of_their_mean_size": 87.0}, "B2GP-PLYP-D3(BJ) against ωB97M-V": {"on_each_member's_sign": {"agree": 3, "disagree": 0}, "on_each_pair's_order": {"agree": 3, "disagree": 0}, "mean_difference": -0.177, "mean_absolute_difference_as_percent_of_the_mean_size": 4.3, "mean_absolute_difference_in_changes_between_members_as_percent_of_their_mean_size": 47.8}}}, {"quantity": "the adiabatic electron affinity, in eV", "methods_and_checks": ["Single points in PySCF, in a triple-zeta basis with diffuse functions (quadruple zeta for CCSD(T)), on ωB97X-D3(BJ) structures, with a shared spin–orbit shift and, unless the value is vertical, zero-point energy. A member may never have been made. Each ion has the lowest form that any start reached. Other isomers weren't searched for, and may lie lower. The check that follows covers only the members that are marked as within it. On 36 measured adiabatic electron affinities of transition metals' compounds (mostly oxides and carbonyls, with only two halides), ωB97M-V is off by a mean of 0.20 eV (9.8%), which passes the limit of 12% that was set beforehand, as do its trends."], "members": [{"member": "NiH2", "note": "The methods disagree on the spin of NiH2: the singlet is lower in B2GP-PLYP-D3(BJ), by up to 0.54 eV. The relaxed NiH2 is taken as the triplet in every method. In B2GP-PLYP-D3(BJ) the adiabatic affinity is above the vertical detachment energy, by up to 0.15 eV in electronic energy, which a method's own lowest structures and states couldn't give. These are single points on ωB97X-D3(BJ)'s, so at least one of the two values is poor there.", "ωB97M-V": 1.81, "PBE0-D3(BJ)": 1.7, "r²SCAN-D4": 1.66, "B2GP-PLYP-D3(BJ)": 2.33, "CCSD(T)": 1.87}, {"member": "NiH(dmap)", "ωB97M-V": 0.86, "PBE0-D3(BJ)": 0.77, "r²SCAN-D4": 0.77, "B2GP-PLYP-D3(BJ)": 1.34}, {"member": "Ni(dmap)2", "ωB97M-V": 0.16, "PBE0-D3(BJ)": 0.17, "r²SCAN-D4": 0.04, "B2GP-PLYP-D3(BJ)": 0.52}], "agreement": {"margin": 0.05, "all methods": {"on_each_member's_sign": {"agree": 2, "disagree": 0, "too_close_to_tell": 1}, "on_each_pair's_order": {"agree": 3, "disagree": 0}}, "PBE0-D3(BJ) against ωB97M-V": {"on_each_member's_sign": {"agree": 3, "disagree": 0}, "on_each_pair's_order": {"agree": 3, "disagree": 0}, "mean_difference": -0.0633, "mean_absolute_difference_as_percent_of_the_mean_size": 7.4, "mean_absolute_difference_in_changes_between_members_as_percent_of_their_mean_size": 7.3}, "r²SCAN-D4 against ωB97M-V": {"on_each_member's_sign": {"agree": 2, "disagree": 0, "too_close_to_tell": 1}, "on_each_pair's_order": {"agree": 3, "disagree": 0}, "mean_difference": -0.12, "mean_absolute_difference_as_percent_of_the_mean_size": 12.7, "mean_absolute_difference_in_changes_between_members_as_percent_of_their_mean_size": 3.6}, "B2GP-PLYP-D3(BJ) against ωB97M-V": {"on_each_member's_sign": {"agree": 3, "disagree": 0}, "on_each_pair's_order": {"agree": 3, "disagree": 0}, "mean_difference": 0.453, "mean_absolute_difference_as_percent_of_the_mean_size": 48.1, "mean_absolute_difference_in_changes_between_members_as_percent_of_their_mean_size": 9.7}}}, {"quantity": "the peak of the total cross section for ionisation by electrons, in Å²", "methods_and_checks": ["The binary-encounter-Bethe (BEB) model, on PySCF's Hartree–Fock orbitals with its threshold moved to DFT's ionisation energy, or on G₀W₀'s levels from ωB97X-D3(BJ). Both have core potentials beyond Ne. On 1 measured peak cross section of a transition metal's compound, BEB on Hartree–Fock's levels is off by 0.30 Å² (2.0%), but that is too few to judge."], "members": [{"member": "NiH2", "note": "The methods disagree on the spin of NiH2: the singlet is lower in B2GP-PLYP-D3(BJ), by up to 0.54 eV. The relaxed NiH2 is taken as the triplet in every method.", "BEB on Hartree–Fock's levels": 4.13, "BEB on G₀W₀'s levels": 4.45}, {"member": "NiH(dmap)", "BEB on Hartree–Fock's levels": 18.5, "BEB on G₀W₀'s levels": 21.5}, {"member": "Ni(dmap)2", "BEB on Hartree–Fock's levels": 34.6, "BEB on G₀W₀'s levels": 42.6}], "agreement": {"BEB on G₀W₀'s levels against BEB on Hartree–Fock's levels": {"on_each_member's_sign": {"agree": 3, "disagree": 0}, "on_each_pair's_order": {"agree": 3, "disagree": 0}, "mean_difference": 3.77, "mean_absolute_difference_as_percent_of_the_mean_size": 19.8, "mean_absolute_difference_in_changes_between_members_as_percent_of_their_mean_size": 25.2}}}, {"quantity": "the mean static electronic polarisability, in Å³", "methods_and_checks": ["ωB97M-V without its VV10 term, in PySCF, with all electrons in x2c-TZVPPall and diffuse functions. The polarisability is the electronic part alone, from the dipole in small static fields. The check that follows covers only the members that are marked as within it. On 16 measured polarisabilities (of hydrides, halides, three metallocenes and OsO4), ωB97M-V is off by a mean of 0.31 Å³ (3.6%), which passes the limit of 6% that was set beforehand, as do its trends."], "members": [{"member": "NiH2", "note": "The methods disagree on the spin of NiH2: the singlet is lower in B2GP-PLYP-D3(BJ), by up to 0.54 eV. The relaxed NiH2 is taken as the triplet in every method.", "ωB97M-V": 4.92}, {"member": "NiH(dmap)", "ωB97M-V": 15.4}, {"member": "Ni(dmap)2", "ωB97M-V": 25.8}]}]}